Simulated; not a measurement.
{"formula": "C10H12O4N2", "space_group": "P-1", "property": "band gap under pressure", "method": {"name": "r²SCAN+rVV10, from cells of slightly less and more volume with the shape and atoms relaxed, at 0 K", "program": "dft", "known_error": "In our tests of r²SCAN on nine mostly stiff crystals without moments, the gap's dE/d ln V was on average 1.0 eV from the measured one and its dE/dP 7 meV per GPa, though a soft crystal's error per GPa can be many times that."}, "notes": ["Its molecules, chains or layers are only weakly bound to one another, so the modulus, and any slope per GPa, is rough.", "The remaining notes are on the crystal's structure and ground state.", "In a crystal of molecules, the gap in r²SCAN+rVV10 was typically 35 to 45% narrower than by G₀W₀ in our tests."], "structure": {"cell": {"a": 4.862, "b": 6.234, "c": 7.993, "alpha": 82.6, "beta": 80.4, "gamma": 89.22}, "sites": [["C", "2i", 0.0203, 0.1946, 0.1224], ["C", "2i", 0.0732, 0.2978, 0.5784], ["C", "2i", 0.16, 0.5936, 0.3489], ["C", "2i", 0.1617, 0.0838, 0.66], ["C", "2i", 0.2327, 0.3936, 0.4267], ["H", "2i", 0.2292, -0.0246, 0.5638], ["H", "2i", 0.2367, 0.4287, 0.9586], ["H", "2i", 0.2844, 0.6655, 0.2303], ["H", "2i", 0.334, 0.1024, 0.7293], ["H", "2i", 0.4155, 0.3122, 0.3678], ["H", "2i", 0.4384, 0.2297, 0.0514], ["O", "2i", 0.0724, 0.013, 0.2218], ["O", "2i", 0.215, 0.7283, 0.8743], ["N", "2i", 0.2509, 0.2757, 0.0192]], "relaxed_in": "r²SCAN+rVV10", "starting_structure": "a measured one from the Crystallography Open Database"}, "values": {"gap_slope_with_pressure_meV_per_GPa": -138, "gap_slope_with_log_volume_eV": 2.18, "least_direct_gap_slope_with_log_volume_eV": 2.26, "hydrostatic_bulk_modulus_GPa": 15.8}, "ground_state": {"method": "r²SCAN+rVV10", "program": "dft", "energy_above_hull_meV_per_atom": 154, "band_gap_eV": 4.4, "magnetic_order": "none"}, "notes_on_the_results": {"notes": ["With 2% less and more volume (steps of 0.02 in ln V), and the shape and atoms relaxed, the pressure changes by +0.35 and −0.29 GPa, which is a bulk modulus of 15.8 GPa. Each 1% of volume changes a by 0.26%, b by 0.35% and c by 0.45%, and the angles too.", "The r²SCAN+rVV10 gap changes by −44 meV when squeezed and by +44 meV when stretched, so dE/d ln V is 2.18 eV and dE/dP is −138.2 meV per GPa.", "The least direct gap changes by −45 meV when squeezed and by +45 meV when stretched, so its dE/d ln V is 2.26 eV and its dE/dP is −143.1 meV per GPa.", "The remaining notes are on the crystal's structure and ground state.", "Its volume ends 8% smaller than in the measured structure from which it began. The calculation leaves out thermal and zero-point expansion."]}, "run_times": {"this_property": ["r²SCAN+rVV10 relaxation in a fixed cell, 11 runs (28 atoms, 168 k-points): from 9 s (1 step) to 30 s (9 steps) on 16 vCPUs, summing to 3.9 min.", "r²SCAN+rVV10 single point with band energies, 3 runs (28 atoms, 40 k-points, bands at 88 k-points): 5 to 8 s each on 16 vCPUs (AMD EPYC), summing to 18 s.", "Together these used 67 vCPU-minutes."]}}